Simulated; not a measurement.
{"property": "charge levels of a point defect", "host": "β-Ga₂O₃", "formula": "Ga2O3", "space_group": "C2/m", "defect": "Mo on a site of Ga", "symbol": "Mo_Ga", "method": "The defects' values and the gaps are calculated by DFT, and not measured. The main ones are the hybrid HSE06's, with PBE0's and r²SCAN's beside them where those were obtained. The program is the DFT code, a plane-wave PAW code, at 420 eV, with one mean-value k-point in each supercell. In every functional the cell is held at r²SCAN's lattice, and the host's sites and the distances between them are r²SCAN's. At each charge r²SCAN relaxed many starts in the small cell (sites, bonds made or broken, spins and random moves), and the best of those in the main cell. HSE06 then relaxed the best few at the charges that might be stable, with further starts where a carrier might settle on one atom. PBE0, whose gap is wider, relaxed HSE06's lowest states again. Charged cells have Kumagai and Oba's correction (Phys. Rev. B 89, 195205), by our own code, with the static permittivity. Band edges are the perfect crystal's in the same functional, a hybrid's from a coarse mesh plus r²SCAN's change to a fine one, and they aren't shifted to the measured gap. As a check of the size, r²SCAN's lowest structures were relaxed again in the large cell. There is no spin–orbit coupling, dispersion term or vibrational energy. Each run's spin is collinear and fixed. Open shells with no net spin were tried only on dangling bonds in a covalent crystal, or where some moments had turned over by themselves. Holes on separate anions were mostly tried only with parallel spins, so their net spin is undecided.", "known_error": "Against 60 measured levels of pairs, most of them in Si and none a deep one in an oxide, this method's HSE06 missed by 0.09 eV on average and by at most 0.42, so close levels or spins may be in the wrong order, and 14 of the 60 came out metastable or at or beyond a band's edge. Against 18 measured binding energies HSE06 missed by 0.21 eV on average and by at most 0.74, nearly always binding too strongly. Other functionals' values weren't checked against measurements. Levels in wide-gap oxides and nitrides are probably less sure, since they move with the share of exact exchange. The large cell moved about 95% of r²SCAN's levels and bindings by 0.09 eV or less, though it tends to move a layered host's further. Searching 61 defects again, with three times the random moves, found a lower state in HSE06 for 5 of them, by 0.2 to 0.5 eV, and at 7 of 183 stable charges.", "definitions": "Each charge has the lowest sites, shape and spin that were found for it, so a level may join states on unlike sites. Levels are thermodynamic. Stable charges, structures and unlabelled values are HSE06's. A level at or just beyond an edge is of a localised state, and may lie inside the real gap, above all where HSE06's is too narrow. Another functional's values are for the same charges, from its own valence band, and may lie outside its own gap. They're left out where no such state was obtained in it, or its lowest isn't counted. A state isn't counted if a carrier has over 30% of its weight spread on the far half of the atoms, so shallow, hydrogen-like levels are missing, and such a donor or acceptor shows as charged across the gap. Nor is one in which the host breaks down at an extreme charge, by joining its anions with more holes than the parts bring or by further atoms leaving their sites, though most that have a milder charge's shape do count, as do most pairs with v_O at +2. Such states weren't searched in full. A state's energy is its cell's less the perfect cell's, with its electrons exchanged at the valence band's top and no reservoir for its atoms. Its nearest atoms are in Å from its middle. An atom's moment is the spin in its share of the cell, which can be a neighbour's dangling bond's. A small v is a vacancy.", "band_gap_eV": {"HSE06": 4.18, "PBE0": 4.9, "r2SCAN": 3.03}, "stable_charges_in_HSE06": [3, 2, 1, 0], "charge_transition_levels": [{"transition": "(+3/+2)", "above_valence_band_eV": {"HSE06": 1.36, "PBE0": 1.73, "r2SCAN": 0.68, "r2SCAN_in_the_large_cell": 0.68}, "below_conduction_band_in_HSE06_eV": 2.83}, {"transition": "(+2/+1)", "above_valence_band_eV": {"HSE06": 2.06, "PBE0": 2.44, "r2SCAN": 1.41, "r2SCAN_in_the_large_cell": 1.41}, "below_conduction_band_in_HSE06_eV": 2.12}, {"transition": "(+1/0)", "above_valence_band_eV": {"HSE06": 3.14, "PBE0": 3.52, "r2SCAN": 2.39, "r2SCAN_in_the_large_cell": 2.39}, "below_conduction_band_in_HSE06_eV": 1.04}], "states": [{"method": "HSE06", "charge": 3, "stable_for_fermi_levels_eV": [0.0, 1.36], "net_spin_μB": 0, "structure": "One Mo lies on a 4-fold site of Ga, with 4 O at 1.73 to 1.78 Å.", "energy_eV": {"HSE06": -1179.874}, "of_which_Kumagai_Oba_correction_eV": 1.565, "nearest_atoms": ["Mo 0.00 0.00 0.00", "O -0.60 0.00 -1.63", "O -1.33 0.00 1.12", "O 0.81 -1.56 0.27", "O 0.80 1.56 0.28"], "next_state_found": {"method": "HSE06", "higher_by_eV": {"HSE06": 0.23}, "net_spin_μB": 0, "structure": "One Mo lies on a 6-fold site of Ga, with 6 O at 1.79 to 2.09 Å."}}, {"method": "HSE06", "charge": 2, "stable_for_fermi_levels_eV": [1.36, 2.06], "net_spin_μB": 1, "structure": "One Mo lies on a 6-fold site of Ga, with 6 O at 1.90 to 2.09 Å. Its largest moments, in μB, are 0.80 on Mo.", "energy_eV": {"HSE06": -1178.517}, "of_which_Kumagai_Oba_correction_eV": 0.775, "nearest_atoms": ["Mo 0.00 0.00 0.00", "O 0.27 1.49 -1.15", "O 0.27 -1.49 -1.15", "O -1.89 0.00 -0.26", "O 1.83 0.00 0.59", "O -0.19 -1.52 1.41", "O -0.19 1.52 1.42"]}, {"method": "HSE06", "charge": 1, "stable_for_fermi_levels_eV": [2.06, 3.14], "net_spin_μB": 2, "structure": "One Mo lies on a 6-fold site of Ga, with 6 O at 1.94 to 2.11 Å. Its largest moments, in μB, are 1.60 on Mo and 0.10 on O.", "energy_eV": {"HSE06": -1176.453}, "of_which_Kumagai_Oba_correction_eV": 0.239, "nearest_atoms": ["Mo 0.00 0.00 0.00", "O 0.32 -1.50 -1.18", "O -1.94 0.04 -0.35", "O 1.92 0.01 0.66", "O 0.35 1.60 -1.21", "O -0.16 1.55 1.39", "O -0.15 -1.55 1.42"]}, {"method": "HSE06", "charge": 0, "stable_for_fermi_levels_eV": [3.14, 4.18], "net_spin_μB": 3, "structure": "One Mo lies on a 6-fold site of Ga, with 6 O at 2.06 to 2.13 Å. Its largest moments, in μB, are 2.42 on Mo and 0.10 on O.", "energy_eV": {"HSE06": -1173.313}, "of_which_Kumagai_Oba_correction_eV": 0, "nearest_atoms": ["Mo 0.00 0.00 0.00", "O -2.02 0.00 -0.44", "O 0.36 -1.62 -1.23", "O 0.36 1.62 -1.24", "O 1.98 0.00 0.69", "O -0.15 1.60 1.40", "O -0.14 -1.60 1.40"], "next_state_found": {"method": "HSE06", "higher_by_eV": {"HSE06": 0.72}, "net_spin_μB": 1, "structure": "One Mo lies on a 6-fold site of Ga, with 6 O at 2.05 to 2.14 Å. Its largest moments, in μB, are 0.80 on Mo."}}], "search": {"charges_tried": [-1, 0, 1, 2, 3, 4], "r2SCAN_relaxations_in_the_small_cell": 292, "r2SCAN_relaxations_in_the_main_cell": 11, "HSE06_relaxations": 6}, "host_crystal": {"lattice": "relaxed in r²SCAN", "primitive_cell_Å": ["0.0000 3.0389 0.0000", "-1.3883 0.0000 5.6397", "6.1273 -1.5195 0.0024"], "atoms_Å": ["Ga 0.7000 0.0000 1.6630", "Ga 4.0390 1.5195 3.9792", "Ga 3.9246 0.0000 1.0480", "Ga 0.8144 1.5195 4.5941", "O 1.1667 0.0000 3.4363", "O 3.5723 1.5195 2.2059", "O 2.0360 0.0000 0.3591", "O 2.7030 1.5195 5.2830", "O 5.0319 0.0000 4.2674", "O -0.2929 1.5195 1.3748"], "static_permittivity_in_r2SCAN_xx_yy_zz": [10.2, 10.4, 12.2], "supercells": {"small": {"atoms": 80, "nearest_image_Å": 9.5}, "main": {"atoms": 170, "nearest_image_Å": 12.6, "matrix": [[-2, -2, -1], [-4, 1, 0], [1, -1, -2]], "k_point": [0.23, -0.188, -0.083]}, "large": {"atoms": 340, "nearest_image_Å": 16.3}}}, "notes_on_the_results": {"notes_with_values_in_HSE06_unless_they_name_another_method": ["In HSE06 the host traps a hole by itself, 0.24 eV from the band's edge, so a further one that a defect holds no more than 0.05 eV deeper isn't counted."]}, "run_times": ["search of many r²SCAN relaxations, four at a time, in the small cell, 6 runs (80 atoms): 598 to 2,255 s each on 16 vCPUs (AMD EPYC).", "r²SCAN relaxation, in the main cell, 12 runs: 52 to 282 s each on 8 vCPUs (AMD EPYC, Intel Xeon).", "HSE06 band edges, in the primitive cell (10 atoms): 16 s on 32 vCPUs (AMD EPYC).", "r²SCAN band edges, in the primitive cell, 2 runs (10 atoms): 4 to 44 s each on 32 vCPUs (AMD EPYC).", "HSE06 relaxation, in the main cell, 7 runs: 7 to 18 s each on one H100.", "r²SCAN relaxation, in the large cell: 58 s on 32 vCPUs (AMD EPYC).", "r²SCAN relaxation, in the large cell, 4 runs: 7 to 11 s each on one H100.", "PBE0 relaxation, in the main cell, 5 runs: 6 to 11 s each on one H100.", "PBE0 band edges, in the primitive cell (10 atoms): 13 s on 32 vCPUs (AMD EPYC)."]}